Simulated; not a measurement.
{"formula": "Gd0.125Y0.875VO3", "space_group": "Pnma", "property": "random alloy", "of": {"alloy": "Gd1-xYxVO3", "x": 0.875}, "method": {"name": "r²SCAN+U (U = 1 eV on V) on a special quasirandom cell of 80 atoms, at 0 K and without the entropy of mixing; the gap is HSE06's without spin–orbit coupling, from that cell's highest filled level to its lowest empty one", "program": "The DFT code, and icet 4.0 for the arrangement", "known_error": "In our tests on seven magnetic oxides of Ti or V, HSE06's gap was 0.9 to 2.2 eV wider than the measured one."}, "notes": ["The gap is that of one small arrangement, whose outermost levels may lie on a few atoms, so it can differ in a larger cell.", "In our tests two codes' mixing energies differed by up to 1.3 meV per atom, which here would be 0.06 eV in the interaction parameter.", "r²SCAN+U can choose the wrong magnetic order for an end member, or give one to a crystal that really has none.", "The cell holds only 2 Gd atoms, so it is a rough stand-in for a random alloy.", "The distances are means over each shared site's 8 nearest atoms."], "structure": {"cell": {"a": 5.686, "b": 7.541, "c": 5.28}, "sites": [[{"Gd": 0.125, "Y": 0.875}, "4c", 0.0707, 0.25, 0.4809], ["V", "4a", 0, 0, 0], ["O", "4c", 0.4568, 0.25, 0.6131], ["O", "8d", 0.1894, 0.5563, 0.6955]], "relaxed_in": "r²SCAN+U", "starting_structure": "one between the relaxed GdVO3 and YVO3, both begun in the structure of GdVO3, which is a calculated one from the Materials Project"}, "values": {"band_gap_eV": 2.4, "mixing_energy_meV_per_atom": 0.3, "interaction_parameter_eV_per_shared_site": 0.015, "formation_energy_eV_per_atom": -3.28, "net_spin_moment_μB_per_atom": 0.23, "mean_sizes_of_spin_moments_in_atomic_spheres_μB": {"Gd": 6.83, "V": 1.52}, "density_g_per_cm3": 5.76, "volume_Å3_per_atom": 11.32, "volume_above_vegards_law_percent": 0.0, "mean_nearest_neighbour_distances_Å": {"Gd–O": 2.45, "Y–O": 2.43}}, "ground_state": {"method": "r²SCAN+U", "program": "dft", "energy_above_hull_meV_per_atom": 0}, "notes_on_the_results": {"notes": ["The cell's spins were started in the ferromagnetic order that was found for YVO3, but any on Gd as they lie in GdVO3, with its ions' orbitals filled as in the end members. No other start was tried, so a lower state may exist, and a real alloy's spins may be disordered. The mixing energy is taken from each end member's own lowest state, which for GdVO3 is ferrimagnetic.", "YVO3 has no spin on some or all of the sites of Gd, whose spins were started all parallel, which needn't be their own order.", "Of its spins, 2 of the 2 on Gd ended against the net moment, and none had turned over.", "The structure is the supercell's average, in GdVO3's symmetry, and the atoms lie up to 0.03 Å from its sites. A learned potential took the relaxation's first steps, and DFT finished it.", "The formation energy is relative to ferromagnetic hcp Gd, hcp Y (ferromagnetic in r²SCAN, unlike the real metal; the moments lower that metal by about 40 meV per Y atom), V's fitted energy and O₂'s fitted energy."]}, "run_times": {"this_property": ["r²SCAN+U single point, 12 runs (20 atoms, spin-polarised): from 8 s (24 k-points, light settings) to 2.1 min (180 k-points) on 4 vCPUs, summing to 13 min.", "r²SCAN+U single point, 33 runs (spin-polarised, light settings): from 15 s to 1.8 min (both of those: 20 atoms, 90 k-points) on 16 vCPUs, summing to 22 min.", "r²SCAN+U search for the lowest filling of the orbitals, 4 runs (20 atoms, 18 k-points, spin-polarised, light settings): 36 s to 13 min each on 4 vCPUs, summing to 22 min.", "r²SCAN+U relaxation, 2 runs (20 atoms, spin-polarised): 80 s (36 k-points, 9 steps) and 5.1 min (180 k-points, 5 steps) on 4 vCPUs (Intel Xeon).", "r²SCAN+U relaxation (20 atoms, 90 k-points, spin-polarised, 4 steps): 23 s on 16 vCPUs (AMD EPYC).", "r²SCAN+U single point with band energies (20 atoms, 180 k-points, bands at 117 k-points, spin-polarised): 4 s on one H100 GPU.", "r²SCAN+U single point with band energies (20 atoms, 180 k-points, bands at 42 k-points, spin-polarised): 88 s on 4 vCPUs (Intel Xeon Platinum 8488C).", "The learned potential PET-OMat, first guess at the structure, which DFT may not use (20 atoms): 10 s on 4 vCPUs (AMD EPYC).", "r²SCAN+U single point, 10 runs (20 atoms): from 11 s (90 k-points, light settings) to 43 s (96 k-points, spin-polarised, light settings) on 4 vCPUs (AMD EPYC), summing to 4.8 min.", "r²SCAN+U single point, 24 runs (spin-polarised): from 16 s (20 atoms, 90 k-points, light settings) to 5.2 min (80 atoms, 48 k-points) on 16 vCPUs, summing to 26 min.", "r²SCAN+U relaxation, 4 runs (spin-polarised): from 24 s (20 atoms, 36 k-points, 8 steps) to 5.7 min (80 atoms, 3×3×3 k-mesh, 6 steps) on 16 vCPUs (AMD EPYC), summing to 7.5 min.", "r²SCAN+U single point with band energies, 6 runs (spin-polarised): from 17 s (20 atoms, 200 k-points, bands at 24 k-points) to 9.6 min (80 atoms, 48 k-points, bands at 60 k-points) on 16 vCPUs (AMD EPYC), summing to 32 min.", "The learned potential PET-OMat, relaxations of the shaken end members, with the choice of their supercell (80 atoms): 34 s on 4 vCPUs (AMD EPYC).", "icet and the learned potential PET-OMat, search for a special quasirandom structure, and its relaxation to start DFT from (80 atoms): 35 s on 4 vCPUs (AMD EPYC).", "HSE06 single point with band energies (80 atoms, 8 k-points, bands at 3 k-points, spin-polarised): 8.2 min on 32 vCPUs (AMD EPYC).", "Together these used 31 vCPU-hours and 4 s of an H100.", "Its runs, timed or not, include those on its pure end members."]}}